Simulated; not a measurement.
{"formula": "GeBr2", "space_group": "Cmce", "property": "band gap", "method": {"name": "HSE06, without phonons or spin–orbit coupling, but for the values that name the coupling", "program": "dft", "known_error": "In our tests on 31 oxides and halides of Zn, Cd, Ga, In, Ge, Sn or Sb, HSE06's gap was nearly always narrower than the measured one, by 0.55 eV on average."}, "notes": ["HSE06's band edges were sought on its k-mesh, at points where the ground state's bands lie at or near their edges, and where its own levels pointed to a narrower gap. So a place that symmetry doesn't fix is usually taken from those bands, and is only rough.", "Coordinates of k are in the reciprocal axes of the conventional cell."], "values": {"band_gap_eV": 2.85, "gap_type": "indirect", "valence_top_at": "near k = (0, 0.28, 0)", "conduction_bottom_at": "Γ", "least_direct_gap_eV": 2.98, "least_direct_gap_at": "Γ", "band_gap_with_spin_orbit_eV": 2.82}, "structure": {"cell": {"a": 4.007, "b": 6.86, "c": 12.919}, "sites": [["Ge", "4a", 0, 0, 0], ["Br", "8f", 0, 0.1653, 0.3749]], "relaxed_in": "r²SCAN+rVV10", "starting_structure": "a guess, made by putting other elements into another crystal's structure, and relaxing or resizing it with learned potentials"}, "ground_state": {"method": "r²SCAN+rVV10", "program": "dft", "energy_above_hull_meV_per_atom": 20, "band_gap_eV": 2.35, "magnetic_order": "none"}, "notes_on_the_results": {"notes": ["At their nearest, the two edges' k-points lie 0.25 Å⁻¹ apart.", "The gap with spin–orbit coupling is HSE06's, less the 0.03 eV that the coupling takes from the gap in r²SCAN on this structure.", "The remaining notes are on the crystal's structure and ground state.", "The crystal lies 20 meV per atom above another structure of this formula, one from the Materials Project in space group P2_1/c, whose strongest bonds, judged by their lengths, form chains."]}, "run_times": {"this_property": ["HSE06 single point with band energies (6 atoms, 60 k-points, bands at 4 k-points): 8 s on 16 vCPUs (Intel Xeon).", "r²SCAN single point, 2 runs (6 atoms): 5 s (48 k-points) and 12 s (300 k-points) on 4 vCPUs (Intel Xeon).", "r²SCAN single point with band energies, 2 runs (6 atoms, 48 k-points): 6 s (bands at 18 k-points) and 14 s (bands at 85 k-points) on 4 vCPUs (Intel Xeon).", "r²SCAN+SOC single point with band energies (6 atoms, 48 k-points, with a search for the band edges over many further k-points): 10 s on 16 vCPUs (Intel Xeon).", "Together these used 7.3 vCPU-minutes.", "Of these, the runs added for a study of the band edges with spin–orbit coupling (methods run: r²SCAN, r²SCAN+SOC) used 5.1 vCPU-minutes.", "A calculation may also rest on runs that weren't added for it."]}}